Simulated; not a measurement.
{"formula": "SrGa2SiO6", "space_group": "C2/c", "property": "Seebeck coefficient against doping and temperature", "of": {"carriers": "holes"}, "method": {"name": "Boltzmann equation at a constant relaxation time, on HSE06's bands with spin–orbit coupling, as our own script fitted them to its levels and r²SCAN's", "program": "The DFT code and BoltzTraP2 26.3.1", "known_error": "In our only tests with gaps over 1 eV in r²SCAN, on three oxides and TiCoSb, whose gaps reach 2.2 eV, it fell short of all 14 measured coefficients, typically by a third."}, "notes": ["BoltzTraP2 interpolated the bands from 173 k-points that symmetry leaves distinct, and misses further points near the edges by about 1 meV.", "Each mass is that of one parabolic band with as many holes and the same conductivity or Seebeck coefficient.", "The values without an axis are for grains of all orientations side by side. In so low a symmetry the axes are the conductivity's principal ones, which are found anew at each doping and temperature.", "While one sign of carrier conducts, the coefficient depends on how the relaxation time changes with energy, and not on its length. The second set of values has scattering in proportion to the density of states, which in doped crystals missed measurements by more, nearly always falling short, and sometimes had the wrong sign.", "The highest power factor is sought among the dopings of 10¹⁷ to 10²¹ per cm³ that give the coefficient the carriers' own sign, and leave the Fermi level within 0.5 eV of the gap.", "Doping only moves the Fermi level in the static crystal's bands, which is crude at 10²¹ per cm³. Phonon drag and polarons are left out, and whether the crystal can be so doped or so heated isn't calculated.", "The remaining notes are on the crystal's structure and ground state.", "The gap in r²SCAN is typically 20 to 30% too narrow, by our tests."], "structure": {"cell": {"a": 10.844, "b": 9.171, "c": 6.293, "beta": 119.79}, "sites": [["Sr", "4e", 0, 0.1854, 0.25], ["Ga", "8f", 0.2015, 0.4411, 0.1553], ["Si", "4e", 0, 0.8126, 0.25], ["O", "8f", 0.0969, 0.2784, 0.9961], ["O", "8f", 0.1022, 0.0854, 0.691], ["O", "8f", 0.1717, 0.4245, 0.4202]], "relaxed_in": "r²SCAN", "starting_structure": "a calculated one from the Alexandria database"}, "values": {"net_doping_per_cm3": [1e+18, 1e+19, 1e+20, 1e+21], "seebeck_coefficient_microvolt_per_K": {"300 K": [612, 414, 223, 76], "600 K": [709, 511, 315, 136], "900 K": [762, 563, 366, 175]}, "seebeck_coefficient_with_scattering_by_density_of_states_microvolt_per_K": {"300 K": [550, 352, 165, 12], "600 K": [641, 443, 247, 65], "900 K": [699, 501, 303, 113]}, "seebeck_coefficient_by_axis_microvolt_per_K": {"best conducting": {"300 K": [615, 417, 226, 78], "600 K": [712, 514, 318, 138], "900 K": [761, 563, 365, 173]}, "second": {"300 K": [610, 412, 221, 73], "600 K": [707, 509, 313, 136], "900 K": [764, 566, 369, 180]}, "third": {"300 K": [606, 408, 217, 72], "600 K": [703, 505, 309, 131], "900 K": [759, 561, 364, 175]}}, "conductivity_over_relaxation_time_1e18_per_ohm_m_s": {"300 K": [0.011, 0.11, 1.1, 8.1], "600 K": [0.0076, 0.076, 0.74, 5.8], "900 K": [0.0051, 0.051, 0.5, 4.2]}, "conductivity_over_relaxation_time_by_axis_1e18_per_ohm_m_s": {"best conducting": {"300 K": [0.018, 0.18, 1.8, 14], "600 K": [0.013, 0.13, 1.2, 9.9], "900 K": [0.0086, 0.086, 0.85, 7.1]}, "second": {"300 K": [0.008, 0.08, 0.78, 5.7], "600 K": [0.0054, 0.054, 0.53, 4.1], "900 K": [0.0036, 0.036, 0.36, 3.0]}, "third": {"300 K": [0.0068, 0.068, 0.65, 4.6], "600 K": [0.0045, 0.044, 0.43, 3.3], "900 K": [0.0029, 0.029, 0.28, 2.4]}}, "fermi_level_below_the_valence_band_top_eV": {"300 K": [-0.12, -0.06, 0.01, 0.12], "600 K": [-0.31, -0.19, -0.07, 0.08], "900 K": [-0.53, -0.35, -0.17, 0.02]}, "conductivity_mass_in_electron_masses": {"300 K": [2.6, 2.6, 2.6, 3.5], "600 K": [3.7, 3.7, 3.8, 4.9], "900 K": [5.6, 5.6, 5.7, 6.8]}, "seebeck_mass_in_electron_masses": {"300 K": [2.5, 2.5, 2.5, 2.6], "600 K": [2.7, 2.7, 2.7, 2.7], "900 K": [2.7, 2.7, 2.7, 2.6]}, "highest_power_factor_over_relaxation_time_1e10_W_per_m_K2_s": {"300 K": 6.2, "600 K": 11, "900 K": 13}, "doping_at_that_power_factor_per_cm3": {"300 K": 3e+20, "600 K": 6e+20, "900 K": 9e+20}, "seebeck_coefficient_at_that_power_factor_microvolt_per_K": {"300 K": 147, "600 K": 174, "900 K": 188}, "gap_of_these_bands_eV": 4.83}, "ground_state": {"method": "r²SCAN", "program": "dft", "energy_above_hull_meV_per_atom": 60, "magnetic_order": "none"}, "notes_on_the_results": {"notes": ["The bands are r²SCAN's, corrected by a fit to HSE06's own levels at 38 k-points. Near the edges the fit misses a point that is left out of it by about 3 meV, on average.", "The bands have a gap of 4.83 eV, against a gap of 3.64 eV in r²SCAN with spin–orbit coupling.", "Within 0.3 eV of their top, the valence bands have maxima at the zone-boundary point k = (1, 0, 0) (one valley), at Γ (one valley, 0.20 eV lower) and at a point near k = (0, 0.5, 0.5) (2 valleys, 0.23 eV lower). Here k is in the reciprocal axes of the conventional cell. Valleys with a barrier of under 15 meV between them count as one."]}, "run_times": {"this_property": ["r²SCAN+SOC single point with band energies, 6 runs (20 atoms, 36 k-points): from 19 s (bands at 11 k-points) to 49 s (bands at 55 k-points) on 16 vCPUs (Intel Xeon), summing to 3.5 min.", "Gaussian-process model of a hybrid's correction to the bands, 3 runs: 1 to 2 s each on 4 vCPUs (AMD EPYC), summing to 5 s.", "HSE06+SOC single point with band energies, 3 runs (20 atoms, 18 k-points, light settings): from 3.0 min (bands at 12 k-points) to 3.8 min (bands at 9 k-points) on 16 vCPUs (Intel Xeon), summing to 10 min.", "BoltzTraP2, band interpolation and Boltzmann transport (20 atoms, 12 bands, 173 irreducible k-points): 5 s on 4 vCPUs (AMD EPYC).", "BoltzTraP2, band interpolation and search for valleys (20 atoms, 12 bands, 173 irreducible k-points): 2 s on 4 vCPUs (AMD EPYC).", "Together these used 3.6 vCPU-hours."]}}